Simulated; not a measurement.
{"formula": "EuZn2Ge2", "space_group": "I4/mmm", "property": "orbital make-up of the electronic states", "method": {"name": "r²SCAN, with Löwdin's projections of the states", "program": "our DFT code", "known_error": "In our tests on 61 crystals, our DFT code and VASP agreed within 0.05 eV on a centre and 1 point on a share nine times in ten, but another choice of orbitals often changes a share by 10 to 60% of itself, and typically moves a centre by 0.1 eV, or by 0.3 for an early metal's d and 0.7 for a metal's p."}, "notes": ["Our DFT code projects the states on free atoms' orbitals, made orthogonal by Löwdin's method, and our own script averages over energy, so counts and shares are approximate.", "A shell's centre is the mean energy of the middle 80% of its filled states, over all its element's atoms, and its marks are the means around their 10% and 90% points. Its count includes its share of the bonds, so a formally empty shell has one too.", "In our tests against measurement (in arXiv:1505.05245 and arXiv:2007.11150), r²SCAN put the d states of Zn and Cd 1.6 to 3.2 eV too high.", "Energies are from the Fermi level, and states are counted down to −12 eV, or −17 for Eu 5d, Zn 3d, Ge 4s and Ge 4p. A shell may have gaps between its marks, so its centre is a mean and needn't be a level. Weight in a distant band can pull a mark far out, and the centre too.", "Densities of states are of both spins, and are converged to about 5%, except beside narrow peaks and in dips. Those at the Fermi level are averaged over about 0.1 eV, so beside a steep edge they take in its tail.", "The rest of the states lies in shells that aren't named, such as most elements' outer s, or in no orbital, as between the atoms. Most metals' empty p shells aren't projected on, so their neighbours' counts and shares take in part of that weight.", "The d shell of Eu is wide enough to take in part of the neighbours' states, so its weight in the filled states and at the Fermi level can be too high.", "These states are calculated without spin–orbit coupling, which would split Eu 4f.", "The remaining notes are on the crystal's structure and ground state.", "A real form can lie above another if it is made at high pressure or temperature. DFT can also misrank two forms, as r²SCAN puts rutile above anatase, and hcp Co above bcc.", "r²SCAN puts Eu's filled 4f levels too high, which narrows the gap of a compound of divalent Eu or closes it, and its volume can be 5% too small.", "r²SCAN can choose the wrong magnetic order in a metal."], "caution": "The crystal's structure or ground state is in some doubt; see the notes after the results.", "structure": {"cell": {"a": 4.302, "c": 10.554}, "sites": [["Eu", "2a", 0, 0, 0], ["Zn", "4d", 0, 0.5, 0.25], ["Ge", "4e", 0, 0, 0.3812]], "relaxed_in": "r²SCAN", "starting_structure": "a calculated one from the Materials Project"}, "values": {"filled_shells": {"Eu 5d": {"electrons_per_atom": 1.9, "centre_eV": -4.05, "lower_mark_eV": -10.2, "upper_mark_eV": -0.8}, "Eu 4f": {"electrons_per_atom": 6.9, "centre_eV": -0.61, "lower_mark_eV": -0.7, "upper_mark_eV": -0.5}, "Zn 3d": {"electrons_per_atom": 9.9, "centre_eV": -8.13, "lower_mark_eV": -8.5, "upper_mark_eV": -7.8}, "Ge 4s": {"electrons_per_atom": 1.5, "centre_eV": -9.34, "lower_mark_eV": -11.3, "upper_mark_eV": -3.8}, "Ge 4p": {"electrons_per_atom": 3.4, "centre_eV": -3.58, "lower_mark_eV": -7.4, "upper_mark_eV": -1.2}}, "states_at_the_fermi_level_per_eV_per_atom": 0.29, "mean_states_per_eV_per_atom_in_ranges_from_the_fermi_level": {"−1.5 to 0 eV": 1.11, "−0.3 to 0 eV": 0.27, "0 to 0.3 eV": 0.36, "0 to 1.5 eV": 0.35}, "shares_at_the_fermi_level_percent": {"Ge 4p": 30, "Eu 5d": 24, "Eu 4f": 17, "Ge 4s": 9, "Zn 3d": 2, "the rest": 18}, "states_at_the_fermi_level_per_eV_per_atom_of_its_element": {"Eu 5d": 0.36, "Eu 4f": 0.25, "Zn 3d": 0.011, "Ge 4s": 0.067, "Ge 4p": 0.22}}, "ground_state": {"method": "r²SCAN", "program": "our DFT code", "energy_above_hull_meV_per_atom": 6, "magnetic_order": "ferromagnetic"}, "notes_on_the_results": {"notes": ["Within 1.5 eV of the Fermi level the density of states, per eV and atom and averaged over about 0.1 eV, is highest (5.88) at −0.60 eV. It stays above half of that from −0.72 to −0.53 eV. Within 1.5 eV of the Fermi level it is lowest (0.26) at −0.05 eV.", "The remaining notes are on the crystal's structure and ground state.", "The crystal lies 6 meV per atom above another structure of this formula, one from the Materials Project in space group P4/nmm."]}, "run_times": {"this_property": ["Our DFT code, r²SCAN single point with density of states (5 atoms, 9×9×9 k-mesh, 17×17×17 k-mesh for the density of states, spin-polarised): 32 s on 16 vCPUs (AMD EPYC)."]}}